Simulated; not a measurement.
{"formula": "FeO", "space_group": "C2/c", "property": "magnetic ordering temperature, exchange couplings and magnons", "method": {"name": "r²SCAN linear response, with a classical Monte Carlo", "program": "The DFT code and UppASD 6.0.2"}, "notes": ["The spins are turned slightly, with all the electrons free to relax, and the energy is mapped on E = −Σ J e·e over pairs of unit vectors, so a positive J favours parallel spins.", "The magnons are from linear spin-wave theory without anisotropy.", "The response leaves out the U with which the crystal was relaxed.", "The Curie–Weiss temperature is much rougher than an ordering temperature, and can have the wrong sign where couplings compete.", "A coupling's neighbours are the number of such pairs that an atom of its first site has, on average.", "With the same couplings, quantum spins S would have mean-field and Curie–Weiss temperatures (S + 1)/S times as large as these classical ones.", "The remaining notes are on the crystal's structure and ground state.", "In our tests on oxides, the gap in r²SCAN with a U missed measured ones by 0.5 eV on average, and was about as often too wide as too narrow.", "r²SCAN+U can choose the wrong magnetic order, or give one to a crystal that really has none.", "With a U, an order of the d orbitals can distort a crystal far more than it really does."], "values": {"neel_temperature_K": 379, "mean_field_temperature_K": 466, "curie_weiss_temperature_K": 63, "model_keeps_the_order": true, "magnon_bandwidth_meV": 91, "fastest_magnon_speed_km_per_s": 17, "slowest_magnon_speed_km_per_s": 10, "mean_spins_with_what_they_induce_μB": {"Fe": 3.89}, "chief_couplings": [{"pair": "Fe–Fe", "distance_Å": 3.01, "neighbours": 2, "spins": "opposed", "J_meV": -3.7}, {"pair": "Fe–Fe", "distance_Å": 3.06, "neighbours": 2, "spins": "parallel", "J_meV": 3.5}, {"pair": "Fe–Fe", "distance_Å": 3.09, "neighbours": 4, "spins": "parallel", "J_meV": 15.4}, {"pair": "Fe–Fe", "distance_Å": 3.11, "neighbours": 4, "spins": "opposed", "J_meV": 5.3}, {"pair": "Fe–Fe", "distance_Å": 4.29, "neighbours": 4, "spins": "opposed", "J_meV": -10.0}, {"pair": "Fe–Fe", "distance_Å": 4.47, "neighbours": 2, "spins": "opposed", "J_meV": -12.8}]}, "measured": ["The measured magnetic order is antiferromagnetic, in a type-II pattern, at low temperature, for the crystal whose published structure has space group Fm-3m (quoted by Abramova et al., arXiv:1108.4537, 2011).", "The measured Néel temperature is 195 K, in iron-deficient Fe₀.₉₃O, by magnetic susceptibility, on a single crystal, for the crystal whose published structure has space group Fm-3m (Schrettle et al., arXiv:1203.1201, 2012).", "A real order can be non-collinear, or repeat over a longer distance than any of the few arrangements that are calculated.", "Measured on FeO (fcc Fe sublattice, Fm-3m): Curie-Weiss temperature -570 K.", "Measured on FeO (Fm-3m): Curie-Weiss temperature -570 K (fit above 198 K; probably not exactly stoichiometric, magnetic susceptibility).", "Measured on FeO (fcc Fe sublattice, Fm-3m): Néel temperature 198 K.", "Measured on FeO (wüstite, Fm-3m): Néel temperature 198 K (iron-deficient Fe1-xO).", "Measured on FeO (Fm-3m): Néel temperature 198 K (bulk)."], "structure": {"cell": {"a": 5.416, "b": 3.06, "c": 5.362, "beta": 112.07}, "sites": [["Fe", "4c", 0.25, 0.25, 0], ["O", "4e", 0, 0.2037, 0.25]], "relaxed_in": "r²SCAN+U (U = 2.5 eV on Fe)", "starting_structure": "a calculated one from the Materials Project"}, "ground_state": {"method": "r²SCAN+U", "program": "dft", "energy_above_hull_meV_per_atom": null, "magnetic_order": "antiferromagnetic"}, "notes_on_the_results": {"notes": ["In this calculation it is an insulator.", "All of one atom's couplings add up to: Fe +120 meV. In such a sum each counts as positive where it favours this order. The model fades them out between 7 and 14 Å, and each sum is of the faded ones, though the chief couplings are given whole. In the model, parallel spins lie 52 meV per spin above this order, with the structure held.", "In the model this order is stable against every small turn, so no spiral, canting or other order lies lower.", "The response is on a k-mesh of 324 points, with a smearing of 0.05 eV.", "For Cr, Mn, Fe and Ni, r²SCAN's couplings are usually too strong (judging by Alaei et al., arXiv:2504.15764). Classical spins order too low, which partly hides that in the temperature.", "The remaining notes are on the crystal's structure and ground state.", "The energy above the hull isn't given, since it didn't pass our checks.", "The crystal's relaxation began in space group C2/m with 4 atoms in the primitive cell, and didn't keep that symmetry."]}, "run_times": {"this_property": ["r²SCAN single point (8 atoms, 180 k-points, spin-polarised, light settings): 42 s on 4 vCPUs (AMD EPYC).", "r²SCAN single point with exchange couplings (8 atoms, 324 k-points, spin-polarised): 5.3 min on 16 vCPUs (Intel Xeon).", "UppASD, classical Heisenberg Monte Carlo temperature scan with the model's ground state and spin waves (4 spins and 1,108 couplings per cell, supercells of some thousands of spins): 3.0 min on 2 vCPUs (AMD EPYC).", "Together these used 94 vCPU-minutes."]}}